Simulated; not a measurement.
{"formula": "ZrCoGe", "space_group": "P-62m", "property": "Bader charges", "method": {"name": "r²SCAN, with Bader's analysis of the density", "program": "our DFT code", "known_error": "In our tests on over 100 crystals, our DFT code's and VASP's mean charges of an element differed by 0.01 e in the median, and by about 0.3 e at most, in perchlorates, where our DFT code's match a calculation with all the electrons."}, "notes": ["Sites are numbered by element in the order of the structure's list, and are given only where an element's atoms differ by 0.05 e or more.", "A Bader charge is not an oxidation state: in a salt it's usually smaller, and in an alloy it also counts how the atoms share the space.", "Our own script averages the atoms' charges, and gives any maximum of the density on a bond between two like atoms of a non-metal or metalloid to those atoms.", "Electrons between the atoms, as in an electride, count as an atom's unless the density has a maximum there.", "The remaining notes are on the crystal's structure and ground state.", "r²SCAN puts the magnetic metals Cr, Fe and Co too low in energy beside many of their compounds, so one that has been made can seem unstable, most of all where that element is among its competing phases.", "r²SCAN can give a metal moments that are too large, or that the real one lacks, and can choose the wrong order."], "caution": "The crystal's structure or ground state is in some doubt; see the notes after the results.", "structure": {"cell": {"a": 6.579, "c": 3.758}, "sites": [["Zr", "3f", 0.4135, 0, 0], ["Co", "3g", 0.7551, 0, 0.5], ["Ge", "1a", 0, 0, 0], ["Ge", "2d", "1/3", "2/3", 0.5]], "relaxed_in": "r²SCAN", "starting_structure": "a calculated one from the Alexandria database"}, "values": {"mean_charges_e": {"Zr": 1.55, "Co": -0.35, "Ge": -1.21}, "charges_of_unlike_sites_e": {"Ge1": -0.84, "Ge2": -1.39}, "mean_basin_volumes_Å3": {"Zr": 13.8, "Co": 14.3, "Ge": 18.9}}, "ground_state": {"method": "r²SCAN", "program": "our DFT code", "energy_above_hull_meV_per_atom": 12, "magnetic_order": "antiferromagnetic"}, "notes_on_the_results": {"notes": ["The remaining notes are on the crystal's structure and ground state.", "The crystal lies 12 meV per atom above another structure of this formula, one from the Materials Project in space group Pnma."]}, "run_times": {"this_property": ["Our DFT code, r²SCAN single point with Bader charges (18 atoms, 384 k-points, spin-polarised): 54 s on 16 vCPUs (AMD EPYC)."]}}